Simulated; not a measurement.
{"formula": "NiAuIn4", "space_group": "P4/mmm", "property": "plasma frequency and Fermi velocity", "method": {"name": "r²SCAN", "program": "The DFT code and BoltzTraP2 26.3.1", "known_error": "In our tests on 28 metals, its plasma frequencies missed the measured ones by 13% in the median and were mostly too high, most of all in the magnets Fe and FeSn, at 1.7 and 2.6 times the measured."}, "notes": ["BoltzTraP2 interpolated the bands from 390 irreducible k-points. The sums over the Fermi surface are at 300 K, without spin–orbit coupling. The plasma frequency is Drude's, unscreened. All electrons are taken to have one mean free path λ, which isn't calculated. Correlations that make electrons heavier are left out."], "values": {"plasma_frequency_eV": 7.01, "rms_fermi_velocity_1e5_m_per_s": 10.8, "resistivity_times_mean_free_path_1e-16_ohm_m2": 11.1, "lowest_plasma_frequency_eV": 6.55, "highest_plasma_frequency_eV": 7.23, "resistivity_times_mean_free_path_along_best_axis_1e-16_ohm_m2": 10.5, "resistivity_times_mean_free_path_along_worst_axis_1e-16_ohm_m2": 12.6}, "structure": {"cell": {"a": 4.45, "c": 6.503}, "sites": [["Ni", "1a", 0, 0, 0], ["Au", "1d", 0.5, 0.5, 0.5], ["In", "4i", 0, 0.5, 0.2305]], "relaxed_in": "r²SCAN", "starting_structure": "a calculated one from the Alexandria database"}, "ground_state": {"method": "r²SCAN", "program": "dft", "energy_above_hull_meV_per_atom": 2, "magnetic_order": "none"}, "notes_on_the_results": {"notes": ["The plasma frequency is 7.23 eV in the ab plane and 6.55 along c, with a root mean square of 7.01. On their own k-mesh, these sums have 0.35 states per eV and atom at the Fermi level.", "The resistivity times λ is 10.5 × 10⁻¹⁶ Ω m² in the ab plane and 12.6 along c, with a harmonic mean of 11.1."]}, "run_times": {"this_property": ["r²SCAN single point with band energies, 2 runs (6 atoms, 384 k-points): 14 s (bands at 72 k-points) and 16 s (bands at 165 k-points) on 4 vCPUs (AMD EPYC).", "r²SCAN single point with band energies, 3 runs (6 atoms, 384 k-points): from 10 s (bands at 390 k-points) to 16 s (bands at 320 k-points) on 16 vCPUs (AMD EPYC), summing to 39 s.", "BoltzTraP2, band interpolation and Boltzmann transport, 3 runs (6 atoms): from 9 s (6 bands, 165 irreducible k-points) to 10 s (7 bands, 390 irreducible k-points) on 4 vCPUs (AMD EPYC), summing to 29 s.", "Together these used 14 vCPU-minutes."]}}